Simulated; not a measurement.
{"title": "Diffusion of Si through WC, by W vacancies", "series": ["Guests in WC, on the W site", "Si in conducting carbides, on a metal's site"], "method": "Plane-wave PAW DFT in our DFT code, in a neutral periodic cell of the ideal crystal, of fixed size, at 0 K, with no zero-point energy or spin–orbit coupling. The learned potentials PET-MAD-S 1.6 and PET-OMat-S 1.0 proposed starting structures, and give none of the values. r²SCAN relaxed them with quicker settings: a 2×2×2 k-mesh, a smearing of 0.2 eV, coarser grids, larger cores for a host's late metals, and plane waves that fade out around 390 eV. r²SCAN's energies are single points at those structures, on a 6×6×6 mesh (interpolated from a coarser one) with that cutoff at 390 eV and a search for lower electronic and magnetic states, and are extrapolated from a smearing of 0.1 eV to none. PBEsol, RPBE and optB86b-vdW gave single points on the coarse mesh, with spin only where r²SCAN has moments and with those structures stretched to each one's own lattice, and take r²SCAN's correction for the mesh. HSE06 did likewise at r²SCAN's lattice, for r²SCAN's lowest form and highest saddle alone, though a hybrid on so coarse a mesh is unreliable in a conductor.", "search": "As the barrier was high, each potential led a search of its own. In the one that is kept, the potential found 30 forms and tried 264 paths between them. Over both, r²SCAN made 71 relaxations, screened the saddles that could matter by single points, and made 58 climbing-image elastic bands, from bent starts. No saddle's vibrations were calculated. The search allows one vacancy, within 5.2 Å of the guest, and at most one host atom on a wrong site, so it leaves out clusters of vacancies. This is diffusion through the perfect lattice, while in a real film grain boundaries are often much faster.", "definitions": "The migration barrier is the highest saddle of the lowest path found on which the guest can travel without end, over the defect's lowest form. The pair has to travel as a whole, so the vacancy must also get round the guest, or leave it and come back. A binding energy is positive where the two attract. The activation energies are the highest saddle over the lone guest on its site, with and without the cost of making the vacancy, and hold at low temperature while few guests are paired. But where a vacancy costs less than the binding energy, most guests on these sites are paired in equilibrium, so the one with equilibrium vacancies counts from the pair, and equals the migration barrier. Clusters aren't allowed for. A guest that prefers another sort of site has to pay that difference too. A removed host atom goes to a reservoir at either of two limits. Each is where the host meets that pure element (body-centred cubic W; diamond) or, if that comes first, where the other element's vacancies cost nothing. Each method has its own limits, which are named as in r²SCAN. These are outer bounds, which ignore antisites, the host's other compounds and any that the guest would form. A relaxation volume is by how much the defect would swell the crystal at a fixed shape (which the bulk modulus also assumes), and directions are on the conventional cell's three axes.", "known_errors": "Against measurements, the main method's activation energies with equilibrium vacancies, taken at a pure element's chemical potential or midway between the two and not at these records' narrower limits, were 51% off on average (2.25 eV, and at worst 101% too high, for Mo in MoSi₂) for 10 cases in TiC, ZrC, NbC, NiAl, MoSi₂, TiSi₂, CoSi₂ and TiN, and 9 were too high. That misses our mark for the values. The other functionals erred alike. The cell's size and the search's limits explain a part. The rest, which wasn't tested, is probably that real samples are off stoichiometry, and diffuse by clusters of defects or along boundaries. So diffusion in a real film may be many decades faster. The barrier wasn't checked apart from the other terms. In tests, a final mesh 1.6 times as dense moved 9 barriers by 0.01 eV on average (0.4% of their size, and 0.03 eV at most), and 21 vacancies' formation energies by 0.03 eV on average (1.4% of their size, and 0.13 eV at most). Cells of twice the size moved 14 barriers by 0.09 eV on average (3.0% of their size, and 0.39 eV at most), and 12 vacancies' formation energies by 0.07 eV on average (2.3% of their size, and 0.29 eV at most). VASP in our DFT code's place moved 7 barriers by 0.01 eV on average (0.3% of their size, and 0.02 eV at most), and 4 vacancies' formation energies by 0.01 eV on average (0.3% of their size, and 0.02 eV at most). The search can miss a lower path or form. Of 53 routes that a test searched again, twice as hard and with other potentials, 4 ended with a saddle or a resting form over 0.1 eV lower, and 2 with one that much higher, by up to 23% of the barrier. Binding energies are less sure in proportion. The denser mesh moved 7 of them by 0.03 eV on average (9% of their size, and 0.06 eV at most), and the larger cells moved 10 by 0.04 eV (10%, and 0.14 eV at most).", "doubts": ["Some of these results are doubtful; see the notes after them."], "host": {"name": "WC", "structure": "WC type", "space_group": "P-6m2 (187)", "r²SCAN lattice constants, Å": [2.913, 2.913, 2.836], "r²SCAN bulk modulus, GPa": 404, "supercell": "128 sites, at least 11.34 Å from their images", "formation energy, eV per atom": {"r²SCAN": -0.23, "PBEsol": -0.25, "RPBE": -0.2, "optB86b-vdW": -0.25}, "r²SCAN mean Bader charges, e": {"W": 1.49, "C": -1.49}, "r²SCAN chemical potentials, in eV from the pure elements'": {"W-rich": {"W": 0.0, "C": -0.46}, "C-rich": {"W": -0.46, "C": 0.0}}}, "values": {"migration barrier, eV": {"r²SCAN": 3.53, "PBEsol": 3.69, "RPBE": 3.5, "optB86b-vdW": 3.55, "HSE06": 3.84}, "vacancy's formation energy, eV": {"against pure W": {"r²SCAN": 6.5, "PBEsol": 6.75, "RPBE": 6.06, "optB86b-vdW": 6.54}, "W-rich": {"r²SCAN": 6.5, "PBEsol": 6.75, "RPBE": 6.06, "optB86b-vdW": 6.54}, "C-rich": {"r²SCAN": 6.04, "PBEsol": 6.26, "RPBE": 5.66, "optB86b-vdW": 6.05}}, "activation energy with equilibrium vacancies, eV": {"W-rich": {"r²SCAN": 9.01, "PBEsol": 9.56, "RPBE": 8.59, "optB86b-vdW": 9.21}, "C-rich": {"r²SCAN": 8.54, "PBEsol": 9.07, "RPBE": 8.18, "optB86b-vdW": 8.72}}, "binding energy of the lowest pair, eV": {"r²SCAN": 1.03, "PBEsol": 0.89, "RPBE": 0.97, "optB86b-vdW": 0.89}, "activation energy at a fixed concentration of vacancies, eV": {"r²SCAN": 2.5, "PBEsol": 2.81, "RPBE": 2.52, "optB86b-vdW": 2.67}, "r²SCAN binding energy of a pair 5.05 Å apart, partly with the quicker settings, eV": 0.18, "the path's highest hop that moves the guest": {"in which": "the guest moves 1.58 Å", "its top over the lowest pair, eV": {"r²SCAN": 0.72, "PBEsol": 0.61, "RPBE": 0.68, "optB86b-vdW": 0.54}}, "directions": "That barrier is for travel within the (0 0 1) plane or any equivalent. A vacancy that goes further than 5.2 Å from the guest wasn't tried, and might open more directions at that barrier.", "migration barrier in all three dimensions (an upper bound), eV": {"r²SCAN": 4.18, "PBEsol": 4.43, "RPBE": 4.09, "optB86b-vdW": 4.19}, "agreement": "r²SCAN, PBEsol, RPBE and optB86b-vdW put the migration barrier from 3.50 to 3.69 eV, a spread of 5% of r²SCAN's value."}, "rates": {"about": "Each is log₁₀ of a rate in s⁻¹, as ν exp(−E/kT) with that functional's energy. ν is 3.2 THz, the frequency in a sine-shaped well of the limiting hop's r²SCAN height, length and mass. That leaves out the entropy and the number of equivalent hops, which can add two or more decades, and an error of 0.1 eV is 0.75 decades at 400 °C.", "one pair's passages over the highest saddle": {"100 °C": {"r²SCAN": -35.1, "PBEsol": -37.4, "RPBE": -34.7, "optB86b-vdW": -35.5}, "400 °C": {"r²SCAN": -13.9, "PBEsol": -15.2, "RPBE": -13.7, "optB86b-vdW": -14.1}, "800 °C": {"r²SCAN": -4.1, "PBEsol": -4.8, "RPBE": -3.9, "optB86b-vdW": -4.2}}}, "the lowest form, in r²SCAN": {"form": "The guest is on a site of W, 0.54 Å from its centre. Empty or shared sites: C (2.5 Å from the guest), W (3.4 Å from the guest). An atom of C (1.8 Å from the guest) lies off the sites, 1.46 Å from an atom of C.", "guest's nearest atoms' distances, Å": {"C": [1.83, 1.86, 1.99, 2.0]}, "guest's Bader charge, e": 2.42, "guest's Bader volume, Å³": 5.6, "guest's moment, μB": 0.0, "relaxation volume, Å³": -1.1, "atoms around the guest (x y z from it, Å)": "C 0.75 0.44 -1.62; C -1.37 -0.78 0.99; C 1.58 -0.76 0.95; C 0.12 1.75 0.95; W 0.14 0.08 2.43; C 1.64 -0.66 -1.97; C 0.24 1.76 -1.97; W -1.34 -2.43 -0.49; W -2.78 0.06 -0.49; W 1.57 -2.41 -0.51; W -1.31 2.58 -0.51; W 3.06 0.09 -0.52; W 1.61 2.61 -0.52; C 0.14 -3.27 0.91; C -2.77 1.76 0.90"}, "the highest saddle, in r²SCAN": {"on a hop in which": "an atom of W moves 2.89 Å", "that atom's nearest atoms' distances, Å": {"C": [1.92, 1.92], "W": [2.5]}, "guest's nearest atoms' distances, Å": {"C": [2.07, 2.07, 2.07, 2.07, 2.59, 2.59], "W": [2.57, 2.57]}, "guest's Bader charge, e": 1.94, "guest's Bader volume, Å³": 7.3, "guest's moment, μB": 0.0, "relaxation volume, Å³": 0.0, "atoms around the guest (x y z from it, Å)": "C 0.39 1.47 1.40; C 0.39 1.47 -1.40; C -1.08 -1.07 1.40; C -1.08 -1.08 -1.40; W -1.09 2.33 0.00; W -2.56 -0.22 0.00; C 1.79 -1.04 1.55; C 1.79 -1.04 -1.55; W 0.38 -0.22 2.82; W 0.38 -0.22 -2.82; W 1.89 2.29 0.00; W -1.04 -2.78 0.00; W 2.77 -1.60 0.00; C -2.54 1.46 1.41; C -2.54 1.46 -1.41"}, "path": {"about": "Energies here are r²SCAN's with the quicker settings, over form A, which is the lowest with the final ones. These hops can be repeated without end, and each round advances the guest by 2.52 Å along [1 -1 0] on average.", "forms": {"A": {"energy, eV": 0.0, "form": "The guest is on a site of W, 0.54 Å from its centre. Empty or shared sites: C (2.5 Å from the guest), W (3.4 Å from the guest). An atom of C (1.8 Å from the guest) lies off the sites, 1.46 Å from an atom of C."}, "B": {"energy, eV": 0.21, "form": "The guest is on a site of W, 0.4 Å from its centre. Empty site: W (3.0 Å from the guest)."}, "C": {"energy, eV": 0.39, "form": "The guest lies off the sites, 1.44 Å from the nearest. Empty sites: W (1.4 Å from the guest), W (1.5 Å from the guest)."}, "D": {"energy, eV": 2.54, "form": "The guest is on a site of W, 0.59 Å from its centre. Empty or shared sites: W (3.2 Å from the guest), W (3.5 Å from the guest). An atom of W (2.4 Å from the guest) lies off the sites, 2.11 Å from an atom of C."}}, "hops": [{"from": "B", "to": "C", "in which": "the guest moves 1.58 Å", "top, eV": 0.69}, {"from": "C", "to": "B", "in which": "the guest moves 1.58 Å", "top, eV": 0.69}, {"from": "B", "to": "B", "in which": "an atom of W moves 2.89 Å", "top, eV": 3.47}, {"from": "B", "to": "D", "in which": "an atom of W moves 1.36 Å", "top, eV": 2.72}, {"from": "D", "to": "D", "in which": "the guest moves 0.77 Å", "top, eV": 2.68}, {"from": "D", "to": "B", "in which": "an atom of W moves 1.36 Å", "top, eV": 2.72}]}, "notes_on_the_results": {"doubts": ["A host atom's hop limits the path, and atoms can take wrong sites well under its top. Cycles with two host atoms on wrong sites weren't tried, so the barrier is an upper bound.", "The host's atoms are arranged otherwise in the lowest pair than round the lone vacancy. The other methods take r²SCAN's choice for each, which may itself make their binding energies differ."]}, "run_times": ["r²SCAN relaxation of the perfect supercell, in our DFT code (128 atoms): 47 s on 16 vCPUs (AMD EPYC).", "r²SCAN single points at the full cutoff, on the fine mesh with a search for lower electronic states, and on the coarse mesh, in our DFT code, 3 runs (127 to 128 atoms): 577 to 744 s each on 16 vCPUs (AMD EPYC).", "single points in PBEsol, RPBE, optB86b-vdW, in our DFT code, 3 runs (127 to 128 atoms): 96 to 155 s each on 8 vCPUs (AMD EPYC).", "relaxations of a reference crystal or molecule in each functional, in our DFT code, 8 runs (1 to 8 atoms): 4 to 17 s each on 8 vCPUs (AMD EPYC).", "a search for forms and paths with the learned potential PET-OMat-S 1.0, which only proposes structures (127 atoms): 2,194 s on 8 vCPUs (Intel Xeon).", "a stretch of the search for the lowest path, which is many r²SCAN relaxations and elastic bands, in our DFT code, 5 runs (127 atoms): 2,099 to 3,227 s each on 16 vCPUs (AMD EPYC).", "a search for forms and paths with the learned potential PET-MAD-S 1.6, which only proposes structures (127 atoms): 4,880 s on 8 vCPUs (Intel Xeon).", "a stretch of the search for the lowest path, which is many r²SCAN relaxations and elastic bands, in our DFT code (127 atoms): 873 s on one H100.", "r²SCAN single points at the full cutoff, on the fine mesh with a search for lower electronic states, and on the coarse mesh, in our DFT code, 5 runs (127 atoms): 27 to 46 s each on one H100.", "single points in PBEsol, RPBE, optB86b-vdW, in our DFT code (127 atoms): 24 s on one H100.", "single points in HSE06, in our DFT code (127 atoms): 40 s on one H100.", "a search for single sites' forms with the learned potential PET-OMat-S 1.0, which only proposes structures, 2 runs (127 to 128 atoms): 68 to 351 s each on 4 vCPUs (AMD EPYC).", "r²SCAN relaxations of one site, in our DFT code, 2 runs (127 to 128 atoms): 47 to 120 s each on 8 vCPUs (AMD EPYC)."]}